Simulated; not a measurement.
{"formula": "MnP4O11", "space_group": "P2_1/c", "property": "surface energy and band edges", "of": {"face": "(0 0 1)", "termination": "O, with P (out of PO) at 0.39 Å, half a plane of O at 0.63 Å, 2 O at 0.77 Å, O (out of PO) at 0.93 Å, P at 1.04 Å and O at 1.47 Å beneath it as cut"}, "method": {"name": "r²SCAN+U (U = 1.7 eV on Mn) on a slab", "program": "dft"}, "notes": ["The cut isn't flat, but goes round some atoms.", "The cut breaks 3.2 Mn–O (2.17 to 2.21 Å) and 3.2 P–O (1.63 Å) bonds per nm², for the two new faces together.", "With a U, the d or f electrons at a face may have several states, and no other was sought.", "The slab is bare and stoichiometric. A learned potential (PET-OMat) chose its cut and starting positions, from which r²SCAN+U relaxed it.", "The remaining notes are on the crystal's structure and ground state.", "In our tests on oxides of divalent Mn or Ni, the gap in r²SCAN with a U was mostly too narrow, by up to 1.8 eV.", "r²SCAN+U can choose the wrong magnetic order, or give one to a crystal that really has none."], "caution": "Some of these results are doubtful; see the notes after them.", "structure": {"cell": {"a": 5.497, "b": 22.481, "c": 7.554, "beta": 109.76}, "sites": [["Mn", "4e", 0.003, 0.1133, 0.3707], ["P", "4e", 0.312, 0.0721, 0.8178], ["P", "4e", 0.3346, 0.679, 0.5546], ["P", "4e", 0.4003, 0.6962, 0.9634], ["P", "4e", 0.4033, 0.0335, 0.2057], ["O", "4e", 0.0857, 0.0745, 0.6475], ["O", "4e", 0.1047, 0.656, 0.4088], ["O", "4e", 0.1927, 0.6835, 0.0402], ["O", "4e", 0.2253, 0.0427, 0.3106], ["O", "4e", 0.2384, 0.0458, 0.9841], ["O", "4e", 0.2717, 0.6956, 0.7348], ["O", "4e", 0.3432, 0.5629, 0.2504], ["O", "4e", 0.3545, 0.1633, 0.4829], ["O", "4e", 0.4236, 0.1362, 0.8844], ["O", "4e", 0.4439, 0.5383, 0.6943], ["O", "4e", 0.4706, 0.7335, 0.4979]], "relaxed_in": "r²SCAN+U (U = 1.7 eV on Mn)", "starting_structure": "a calculated one from the Materials Project", "slab": {"atoms": 128, "thickness_A": 14.2, "surface_cell": {"a": 5.5, "b": 22.48, "gamma": 90.0}}}, "values": {"surface_energy_J_per_m2": null, "ionisation_energy_eV": null, "electron_affinity_eV": null}, "ground_state": {"method": "r²SCAN+U", "program": "dft", "energy_above_hull_meV_per_atom": 0, "magnetic_order": "ferromagnetic", "kind_of_order_is_decided_in_this_method": false}, "notes_on_the_results": {"notes": ["More than 3.5 Å below the face, neighbouring atoms move 1.0 Å against each other as the slab relaxes, so it may no longer be a piece of this crystal. So its figures are unreliable, and none is given as a value.", "The remaining notes are on the crystal's structure and ground state.", "The magnetic order is undecided, since the lowest states are too close to rank with confidence.", "The gap depends on the order: in r²SCAN+U and on the same k-points, another state, with opposed spins and no net moment, has a gap that is 0.10 eV wider."], "on_the_method": {"known_error": "None applies, since it gives no value."}}, "run_times": {"this_property": ["The learned potential PET-OMat, first guess at the structure, which DFT may not use (64 atoms): 21 s on 4 vCPUs (AMD EPYC).", "The learned potential PET-OMat, screening and relaxations of candidate slabs, 5 runs: from 13 s (at most 96 atoms) to 25 min (at most 200 atoms, 12 faces) on 16 vCPUs, summing to 43 min.", "r²SCAN+U relaxation in a fixed cell, 4 runs (spin-polarised, cell with vacuum): from 2.1 min (64 atoms, 9 k-points, 9 steps) to 10 min (128 atoms, 9 k-points, 17 steps) on 16 vCPUs (AMD EPYC), summing to 25 min.", "r²SCAN+U single point, 8 runs (spin-polarised): from 13 s (64 atoms, 15 k-points) to 5.4 min (128 atoms, 12 k-points, cell with vacuum) on 16 vCPUs (AMD EPYC), summing to 14 min.", "r²SCAN+U single point with band energies, 3 runs (spin-polarised): from 20 s (64 atoms, 10 k-points, bands at 1 k-point) to 8.4 min (128 atoms, 12 k-points, bands at 29 k-points, cell with vacuum) on 16 vCPUs (AMD EPYC), summing to 9.0 min.", "HSE06 single point with band energies (64 atoms, 10 k-points, bands at 1 k-point, spin-polarised): 67 s on 32 vCPUs (AMD EPYC).", "Together these used 25 vCPU-hours.", "These runs were for 3 cuts of its faces together."]}}